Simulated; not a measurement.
{"formula": "Al4(PO4)3(OH)3", "space_group": "C2/c", "property": "relaxed structure and formation energy", "method": {"name": "r²SCAN", "program": "dft", "known_error": "On oxides and halides in our tests, it missed measured formation enthalpies by 0.07 eV per atom and volumes by 1% on average. Its competing phases and elements may have used one too. Put on one zero, their energies agreed within 0.13 meV per atom in nine of ten, but about one magnetic run in fifty ended in another state."}, "notes": ["The hull is built from a list of measured and predicted phases of these elements, in the same method. Most of those were relaxed by a learned potential and then loosely by DFT, which in a few left the potential's cell as it was.", "A label such as Al1 counts that element's sites, in the structure's order.", "The formation energy is relative to fcc Al, H₂ molecules, black P (measured enthalpies usually start from red P or else from white P, which lies higher) and O₂ molecules.", "Our list of phases has no other structure of this formula, so none was compared.", "The gap in r²SCAN is typically 20 to 30% too narrow, by our tests."], "structure": {"cell": {"a": 18.992, "b": 7.173, "c": 7.157, "beta": 101.81}, "sites": [["Al", "8f", 0.076, 0.2291, 0.159], ["Al", "8f", 0.1676, 0.4943, 0.8477], ["H", "4e", 0, 0.0033, 0.25], ["H", "8f", 0.2018, 0.293, 0.1084], ["P", "4e", 0, 0.6175, 0.25], ["P", "8f", 0.1686, 0.1336, 0.5885], ["O", "4e", 0, 0.1381, 0.25], ["O", "8f", 0.0213, 0.262, 0.9237], ["O", "8f", 0.0645, 0.4886, 0.2381], ["O", "8f", 0.1117, 0.0082, 0.1058], ["O", "8f", 0.1414, 0.2559, 0.4068], ["O", "8f", 0.1613, 0.3791, 0.0924], ["O", "8f", 0.1827, 0.2659, 0.7586], ["O", "8f", 0.2378, 0.0376, 0.5674]], "relaxed_in": "r²SCAN", "before_relaxation": {"source": "a measured one from the Crystallography Open Database", "space_group": "C2/c", "cell": {"a": 19.009, "b": 7.161, "c": 7.162, "beta": 101.79}, "sites": [["Al", "8f", 0.0757, 0.2288, 0.1586], ["Al", "8f", 0.1678, 0.4935, 0.8472], ["H", "4e", 0, 0.016, 0.25], ["H", "8f", 0.19, 0.309, 0.118], ["P", "4e", 0, 0.6173, 0.25], ["P", "8f", 0.1684, 0.1327, 0.5873], ["O", "4e", 0, 0.1357, 0.25], ["O", "8f", 0.0206, 0.2627, 0.9248], ["O", "8f", 0.0646, 0.4883, 0.2385], ["O", "8f", 0.1111, 0.0084, 0.1031], ["O", "8f", 0.1419, 0.2545, 0.4048], ["O", "8f", 0.1614, 0.379, 0.0918], ["O", "8f", 0.1822, 0.2648, 0.7577], ["O", "8f", 0.2374, 0.0351, 0.5688]]}}, "values": {"formation_energy_eV_per_atom": -2.596, "energy_above_hull_meV_per_atom": 0, "cohesive_energy_eV_per_atom": 5.56, "band_gap_eV": 6.57, "gap_is_direct": false, "least_direct_gap_eV": 6.62, "density_g_per_cm3": 3.09, "volume_Å3_per_atom": 9.54, "magnetic_order": "none", "dimensions_of_bonding": 3, "is_polar": false, "nearest_neighbours_Å": {"H–O": 0.97, "P–O": 1.5, "Al–O": 1.79}, "neighbours": {"Al1 and Al2": "6 O at 1.79 to 2.08 Å [AlO₆ octahedron, uneven bonds, angles 73 to 98°]", "H1": "1 O at 0.97 Å, facing 2 O at 2.26 Å (O–H···O 147°)", "H2": "1 O at 0.97 Å, facing 1 O at 2.25 Å (O–H···O 148°)", "P1 and P2": "4 O at 1.50 to 1.57 Å", "O1": "1 H at 0.97 Å and 2 Al at 1.82 Å (Al–O–Al 138°)", "O2, O4, O7 and O8": "1 P at 1.50 to 1.52 Å and 1 Al at 1.79 to 1.80 Å (P–O–Al 147 to 157°)", "O3 and O5": "1 P at 1.55 to 1.57 Å and 2 Al at 1.93 to 1.97 Å", "O6": "1 H at 0.97 Å and 3 Al (1 at 1.96, 1 at 2.02 and 1 at 2.08 Å)"}, "shortest_distances_of_other_pairs_Å": {"Al–Al": 2.8}, "lowest_mixture_of_other_formulas": [{"formula": "Al2(PO4)(OH)3", "space_group": "C2/m", "share_of_atoms": 0.52, "formation_energy_eV_per_atom": -2.349, "structure_is_from": "the Materials Project"}, {"formula": "AlPO4", "space_group": "P3_221", "share_of_atoms": 0.48, "formation_energy_eV_per_atom": -2.86, "structure_is_from": "the Materials Project"}], "energy_above_that_mixture_meV_per_atom": -2}, "measured": ["Measured at an unlisted temperature: a = 19.009 Å, b = 7.161 Å, c = 7.162 Å and β = 101.79° (Moore and Araki, American Mineralogist 59, 974, 1974; COD 9000405). The relaxed volume is the same. In the measured cell, the relaxed fractional coordinates put every atom but H within 0.03 Å of its measured place, and every H within 0.28 Å. A measured place of H is often rough, above all where it was found with X-rays, which hardly see H and put it too near the atom that it is bonded to.", "Measured: density 3.09 g/cm³ (trolleite, monoclinic).", "Measured: density 3.1 g/cm³ (trolleite, natural mineral, minor Fe and Ca).", "Measured: volume 9.54 Å³/atom (diffraction)."], "notes_on_the_results": {"notes": ["DFT reaches this structure both by itself and after a learned potential has taken the relaxation's first steps. No distortion of lower symmetry was looked for, except any that an order of spins or orbitals brings, so the crystal may be unstable against one.", "The relaxed crystal is itself among the listed phases, one from the Materials Project, and the Materials Project or the COD lists a sample in its space group.", "No moments survive from a start with parallel spins.", "The band gap is indirect, from a point near k = (0.3, 0.33, 0.36) to Γ. The least direct gap lies at Γ. Here k is in the reciprocal axes of the conventional cell."]}, "run_times": {"relaxation_and_ground_state": ["The learned potential PET-MAD, first guess at the structure, which DFT may not use (50 atoms): 22 s on 4 vCPUs (Intel Xeon).", "r²SCAN single point, 3 runs (50 atoms): from 13 s (24 k-points, spin-polarised) to 15 s (84 k-points) on 16 vCPUs (AMD EPYC), summing to 41 s.", "r²SCAN relaxation, 2 runs (50 atoms): 13 s (24 k-points, 6 steps) and 14 s (15 k-points, 7 steps) on 16 vCPUs (AMD EPYC).", "r²SCAN single point with band energies, 3 runs (50 atoms, 24 k-points): from 13 s (bands at 22 k-points) to 27 s (bands at 65 k-points) on 16 vCPUs (AMD EPYC), summing to 53 s.", "Together these used 34 vCPU-minutes."]}}